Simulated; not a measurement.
{"formula": "Ba2Au4ZnGe3", "space_group": "P-4m2", "property": "plasma frequency and Fermi velocity", "method": {"name": "r²SCAN", "program": "The DFT code and BoltzTraP2 26.3.1", "known_error": "In our tests on 28 metals, its plasma frequencies missed the measured ones by 13% in the median and were mostly too high, most of all in the magnets Fe and FeSn, at 1.7 and 2.6 times the measured."}, "notes": ["BoltzTraP2 interpolated the bands from 228 irreducible k-points. The sums over the Fermi surface are at 300 K, without spin–orbit coupling. The plasma frequency is Drude's, unscreened. All electrons are taken to have one mean free path λ, which isn't calculated. Correlations that make electrons heavier are left out."], "values": {"plasma_frequency_eV": 4.15, "rms_fermi_velocity_1e5_m_per_s": 6.08, "resistivity_times_mean_free_path_1e-16_ohm_m2": 18.5, "lowest_plasma_frequency_eV": 3.16, "highest_plasma_frequency_eV": 4.56, "resistivity_times_mean_free_path_along_best_axis_1e-16_ohm_m2": 15.5, "resistivity_times_mean_free_path_along_worst_axis_1e-16_ohm_m2": 30.2}, "structure": {"cell": {"a": 4.635, "c": 10.523}, "sites": [["Ba", "2g", 0, 0.5, 0.2496], ["Au", "1a", 0, 0, 0], ["Au", "1b", 0.5, 0.5, 0], ["Au", "2g", 0, 0.5, 0.6196], ["Zn", "1c", 0.5, 0.5, 0.5], ["Ge", "1d", 0, 0, 0.5], ["Ge", "2g", 0, 0.5, 0.873]], "relaxed_in": "r²SCAN", "starting_structure": "a calculated one from the Alexandria database"}, "ground_state": {"method": "r²SCAN", "program": "dft", "energy_above_hull_meV_per_atom": 13, "magnetic_order": "none"}, "notes_on_the_results": {"notes": ["The plasma frequency is 4.56 eV in the ab plane and 3.16 along c, with a root mean square of 4.15. On their own k-mesh, these sums have 0.40 states per eV and atom at the Fermi level.", "The resistivity times λ is 15.5 × 10⁻¹⁶ Ω m² in the ab plane and 30.2 along c, with a harmonic mean of 18.5."]}, "run_times": {"this_property": ["r²SCAN single point with band energies (10 atoms, 196 k-points, bands at 40 k-points): 29 s on 4 vCPUs (AMD EPYC).", "r²SCAN single point with band energies, 4 runs (10 atoms, 196 k-points): from 20 s (bands at 105 k-points) to 37 s (bands at 320 k-points) on 16 vCPUs (AMD EPYC), summing to 2.0 min.", "BoltzTraP2, band interpolation and Boltzmann transport, 3 runs (10 atoms, 6 bands): from 5 s (40 irreducible k-points) to 8 s (228 irreducible k-points) on 4 vCPUs (Intel Xeon), summing to 19 s.", "Together these used 36 vCPU-minutes."]}}